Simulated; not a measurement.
{"formula": "HfGe", "space_group": "Fm-3m", "property": "surface energy and work function", "of": {"face": "(1 1 0)", "termination": "HfGe, with HfGe at 1.91 Å beneath it as cut"}, "method": {"name": "r²SCAN on a slab", "program": "dft", "known_error": "In our r²SCAN tests, work functions were 0.2 eV too low on average and up to 0.7 (37 faces of 16 crystals), and five elements' mean surface energies within 21% of measurement; compounds' are untested."}, "notes": ["The surface stress is rough: in our test on one face of a metal, it went from 0.8 to 1.9 N/m with the mesh and the thickness.", "The cut breaks 19.3 Hf–Ge (2.71 Å) bonds per nm², for the two new faces together.", "The slab is bare and stoichiometric. A learned potential (PET-OMat) chose its cut and starting positions, from which r²SCAN relaxed it. A reconstruction may have been missed, and no other thickness was tried.", "The values leave out spin–orbit coupling."], "structure": {"cell": {"a": 5.417}, "sites": [["Hf", "4a", 0, 0, 0], ["Ge", "4b", 0.5, 0.5, 0.5]], "relaxed_in": "r²SCAN", "starting_structure": "a calculated one from the Open Quantum Materials Database", "slab": {"atoms": 16, "thickness_A": 15.3, "surface_cell": {"a": 3.83, "b": 5.42, "gamma": 90.0}}}, "values": {"surface_energy_J_per_m2": 2.02, "work_function_eV": 4.42, "tensile_surface_stress_averaged_over_directions_N_per_m": 1.8, "outer_atoms_move_out_from_slab_middle_A": {"Hf": -0.26, "Ge": 0.24}}, "ground_state": {"method": "r²SCAN", "program": "dft", "energy_above_hull_meV_per_atom": 6, "magnetic_order": "none"}, "notes_on_the_results": {"notes": ["Another cut of this face gives 1.64 J/m²."]}, "run_times": {"this_property": ["The learned potential PET-OMat, first guess at the structure, which DFT may not use (2 atoms): 8 s on 4 vCPUs (AMD EPYC).", "The learned potential PET-OMat, screening and relaxations of candidate slabs, 3 runs (at most 112 atoms): from 33 s (1 face) to 47 s (7 faces) on 16 vCPUs (AMD EPYC), summing to 1.9 min.", "r²SCAN relaxation in a fixed cell, 5 runs (cell with vacuum): from 11 s (12 atoms, 100 k-points, 6 steps) to 45 s (20 atoms, 60 k-points, 6 steps) on 16 vCPUs (AMD EPYC), summing to 2.4 min.", "r²SCAN single point, 5 runs: from 34 s (2 atoms, 5,400 k-points) to 80 s (4 atoms, 2,835 k-points) on 4 vCPUs (AMD EPYC), summing to 4.8 min.", "r²SCAN single point, 4 runs (cell with vacuum): from 21 s (16 atoms, 150 k-points) to 51 s (32 atoms, 80 k-points) on 16 vCPUs (AMD EPYC), summing to 2.5 min.", "Together these used 2.2 vCPU-hours.", "These runs were for 5 cuts of its faces together."]}}